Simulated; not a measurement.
{"formula": "NpAgSb2", "space_group": "P4/nmm", "property": "magnetic ground state among collinear orders", "method": {"name": "r²SCAN", "program": "dft", "known_error": "On compounds of Ce, Yb and the actinides in our tests, it told rightly whether a magnet has a net moment or is an antiferromagnet in 29 of 41, and gave moments to 30 of 43 that have no magnetic order."}, "notes": ["The moments are spins alone, and a site's is that within a sphere whose radius is about 0.4 of its atom's shortest bond.", "A label such as Sb1 counts that element's sites, in the structure's order.", "The values with spin–orbit coupling rest on a further run, with no atom moved and the spins started along c. All the others leave it out. A small change in an actinide's spin doesn't show that the coupling matters little.", "A partly filled 5f shell has several states in r²SCAN, and a calculation can end in one that is up to 0.1 eV per atom above the lowest, with another gap and another ranking of the magnetic orders. In our tests, r²SCAN's volumes for metals with moments on uranium, plutonium or americium ran from 6% too small to 15% too large.", "The moments on neptunium are the spins alone, without the orbital moment, which opposes the spin and is usually as large or larger. The real moments on neptunium, and their order, may be quite different, and in many such metals they vanish.", "DFT can miss strong correlation in the 5f bands of neptunium, so the real states at the Fermi level may be quite different.", "r²SCAN can give a metal moments that are too large, or that the real one lacks, and can choose the wrong order."], "caution": "Some of these results are doubtful; see the notes after them.", "structure": {"origin_choice": 2, "cell": {"a": 4.346, "c": 10.728}, "sites": [["Np", "2c", 0.25, 0.25, 0.2655], ["Ag", "2a", 0.75, 0.25, 0], ["Sb", "2b", 0.75, 0.25, 0.5], ["Sb", "2c", 0.25, 0.25, 0.8226]], "relaxed_in": "r²SCAN", "starting_structure": "a calculated one from the Open Quantum Materials Database"}, "values": {"magnetic_order": "antiferromagnetic", "kind_of_order_is_decided_in_this_method": false, "net_moment_μB_per_formula_unit": 0.0, "site_moments_μB": {"Np": [3.83, -3.83], "Sb1": [0.04, -0.04], "Sb2": [0.05, -0.05]}, "with_spin_orbit": {"sizes_of_spin_moments_μB": {"Np": 3.66}}, "without_it_on_the_same_k_points": {"sizes_of_spin_moments_μB": {"Np": 3.83}}, "list_of_orders_from_another_structure_or_filling": [{"order": "spins opposed in half of the Np–Np pairs at 4.33 Å, half at 5.87 Å and half at 6.50 Å", "energy_meV_per_magnetic_atom": -129}, {"order": "the ground state's order (spins opposed in none of the Np–Np pairs at 4.33 Å, all at 5.87 Å and all at 6.50 Å)", "energy_meV_per_magnetic_atom": -8.0}, {"order": "spins opposed in none of the Np–Np pairs at 4.33 Å, none at 5.87 Å and all at 6.50 Å", "energy_meV_per_magnetic_atom": -5.3}, {"order": "spins opposed in none of the Np–Np pairs at 4.33 Å, all at 5.87 Å and none at 6.50 Å", "energy_meV_per_magnetic_atom": -3.1}, {"order": "parallel spins", "energy_meV_per_magnetic_atom": 0}, {"order": "spins opposed in all of the Np–Np pairs at 4.33 Å, half at 5.87 Å and half at 6.50 Å", "energy_meV_per_magnetic_atom": 8.6}]}, "ground_state": {"method": "r²SCAN", "program": "dft", "energy_above_hull_meV_per_atom": 0}, "notes_on_the_results": {"notes": ["By their coarse meshes of k-points, the list's energies can be several meV off.", "The magnetic order is undecided, since the lowest states are too close to rank with confidence. One of them has a net moment of 3.8 μB per formula unit, and the values are for another. Spins are parallel out to 4.35 Å, and opposed in all of the Np–Np pairs at 5.90 Å and in none at 6.15 Å. The spins form alternating (001) layers, 5.0 to 5.7 Å apart.", "This is the lowest state found from six collinear starts. The list's distances and energies, per Np, are from rougher runs with fewer k-points, on the structure to which parallel spins first relaxed. With the two compared states relaxed and with the full k-points, this state lies 1.8 meV per Np below parallel spins. The order that is lowest in the list ends 15.2 meV per Np above this one.", "Parallel spins gain 141 meV per Np by a distortion that changes the crystal's symmetry, to which an opposed order led, and the comparison allows for that. Much of that gain may come from another filling of the f orbitals, and not from the atoms' moves.", "A distortion to a lower symmetry shifts atoms by up to 0.03 Å, which is averaged out in the structure that is given.", "The list is from before parallel spins gained 141 meV per Np, so its differences hold much of that gain, and aren't couplings of the spins."]}}